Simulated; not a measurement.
{"formula": "MgZrNi2Sb2", "space_group": "I-42d", "property": "infrared spectrum", "method": {"name": "r²SCAN, from the harmonic vibrations at Γ and the Born charges", "program": "dft", "known_error": "In our tests of r²SCAN on 200 measured infrared and Raman lines of 41 crystals, half of the frequencies were within 1.6% and nine in ten within 7%, soft ones worst, but no intensity was compared with a measurement."}, "notes": ["By symmetry, the optical modes are 2A1 + 4B1, seen in Raman spectra alone; 4B2 + 10E, seen in both Raman and infrared spectra; and 3A2, seen in neither.", "Only a few kinds of bond are examined in naming a mode's motion, so it may also stretch others.", "The lines are at their harmonic, transverse frequencies. Stability away from Γ wasn't calculated. Intensities are areas, averaged over directions and for a mole of the formula as it's written. A relative one has the largest as 100, and is null where symmetry forbids the line. Brackets give the direction of the field that is absorbed. Only the main shares of the kinetic energy are given.", "The values leave out spin–orbit coupling."], "caution": "The crystal's structure or ground state is in some doubt; see the notes after the results.", "structure": {"cell": {"a": 6.079, "c": 12.156}, "sites": [["Mg", "4a", 0, 0, 0], ["Zr", "4b", 0, 0, 0.5], ["Ni", "8d", 0.261, 0.25, 0.125], ["Sb", "8c", 0, 0, 0.2457]], "relaxed_in": "r²SCAN", "starting_structure": "a calculated one from the Open Quantum Materials Database"}, "values": {"infrared_active_lines": 14, "strongest_line_cm-1": 230, "its_intensity_km_per_mol": 687, "total_intensity_km_per_mol": 1675, "highest_polar_longitudinal_frequency_cm-1": 267, "lines": [{"frequency_cm-1": 110, "symmetry": "E (⊥ c)", "relative_intensity": 0, "raman_active": true, "kinetic_energy": "Sb 79%"}, {"frequency_cm-1": 115, "symmetry": "E (⊥ c)", "relative_intensity": 0, "raman_active": true, "kinetic_energy": "Sb 79%"}, {"frequency_cm-1": 115, "symmetry": "B1", "relative_intensity": null, "raman_active": true, "kinetic_energy": "Sb 69%, Zr 22%"}, {"frequency_cm-1": 123, "symmetry": "E (⊥ c)", "relative_intensity": 0, "raman_active": true, "kinetic_energy": "Sb 68%, Zr 27%"}, {"frequency_cm-1": 143, "symmetry": "A1", "relative_intensity": null, "raman_active": true, "kinetic_energy": "Sb 89%"}, {"frequency_cm-1": 143, "symmetry": "A2", "relative_intensity": null, "raman_active": false, "kinetic_energy": "Sb 89%"}, {"frequency_cm-1": 166, "symmetry": "E (⊥ c)", "relative_intensity": 0, "raman_active": true, "kinetic_energy": "Ni 76%, Zr 17%"}, {"frequency_cm-1": 169, "symmetry": "E (⊥ c)", "relative_intensity": 0, "raman_active": true, "kinetic_energy": "Ni 80%", "motion": "stretches Ni–Sb"}, {"frequency_cm-1": 175, "symmetry": "B2 (∥ c)", "relative_intensity": 10, "raman_active": true, "kinetic_energy": "Ni 48%, Zr 29%, Sb 16%", "motion": "stretches Ni–Sb"}, {"frequency_cm-1": 178, "symmetry": "B1", "relative_intensity": null, "raman_active": true, "kinetic_energy": "Ni 53%, Zr 37%"}, {"frequency_cm-1": 196, "symmetry": "B2 (∥ c)", "relative_intensity": 0, "raman_active": true, "kinetic_energy": "Ni 60%, Sb 26%", "motion": "stretches Ni–Sb"}, {"frequency_cm-1": 201, "symmetry": "E (⊥ c)", "relative_intensity": 17, "raman_active": true, "kinetic_energy": "Sb 48%, Ni 41%", "motion": "stretches Ni–Sb"}, {"frequency_cm-1": 206, "symmetry": "A2", "relative_intensity": null, "raman_active": false, "kinetic_energy": "Ni 95%", "motion": "stretches Ni–Sb"}, {"frequency_cm-1": 213, "symmetry": "A1", "relative_intensity": null, "raman_active": true, "kinetic_energy": "Ni 89%", "motion": "stretches Ni–Sb"}, {"frequency_cm-1": 214, "symmetry": "A2", "relative_intensity": null, "raman_active": false, "kinetic_energy": "Ni 93%", "motion": "stretches Ni–Sb"}, {"frequency_cm-1": 219, "symmetry": "B1", "relative_intensity": null, "raman_active": true, "kinetic_energy": "Ni 45%, Zr 37%"}, {"frequency_cm-1": 219, "symmetry": "B2 (∥ c)", "relative_intensity": 33, "raman_active": true, "kinetic_energy": "Ni 57%, Zr 37%", "motion": "stretches Ni–Sb"}, {"frequency_cm-1": 230, "symmetry": "E (⊥ c)", "relative_intensity": 100, "raman_active": true, "kinetic_energy": "Zr 45%, Ni 35%"}, {"frequency_cm-1": 238, "symmetry": "E (⊥ c)", "relative_intensity": 4, "raman_active": true, "kinetic_energy": "Zr 51%, Sb 28%, Ni 20%"}, {"frequency_cm-1": 244, "symmetry": "E (⊥ c)", "relative_intensity": 30, "raman_active": true, "kinetic_energy": "Mg 69%, Sb 18%"}, {"frequency_cm-1": 249, "symmetry": "E (⊥ c)", "relative_intensity": 9, "raman_active": true, "kinetic_energy": "Mg 70%"}, {"frequency_cm-1": 250, "symmetry": "B2 (∥ c)", "relative_intensity": 38, "raman_active": true, "kinetic_energy": "Mg 85%"}, {"frequency_cm-1": 259, "symmetry": "B1", "relative_intensity": null, "raman_active": true, "kinetic_energy": "Mg 79%, Sb 17%"}]}, "ground_state": {"method": "r²SCAN", "program": "dft", "energy_above_hull_meV_per_atom": 0, "magnetic_order": "none"}, "notes_on_the_results": {"notes": ["The Born charges, as means over directions and each element's atoms, are 2.30 for Mg, 2.07 for Zr, −2.91 for Ni and 0.72 for Sb. A line's dipole needn't follow from the mean Born charges, since their principal values run from −3.48 to −2.30 for Ni.", "The remaining notes are on the crystal's structure and ground state.", "Without spin–orbit coupling, a narrow gap in r²SCAN of a compound of Sb, Te, Hg or Tl can be too wide as well as too narrow."]}, "run_times": {"this_property": ["r²SCAN DFPT Γ-point phonons, permittivity and Born charges with their ground state (12 atoms, 200 k-points, further k-points of its own for the field's response): 99 s on 16 vCPUs (AMD EPYC)."]}}